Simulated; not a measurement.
{"formula": "K2LiBe2F7", "space_group": "P-42_1m", "property": "electric field gradients and quadrupole couplings", "method": {"name": "r²SCAN", "program": "dft", "known_error": "In our tests on 74 crystals, 83 quadrupole couplings of various elements lay typically 10% from the measured ones, and within 25% four times in five, though small ones can be far off."}, "notes": ["The gradients are for atoms at rest. Vzz is the tensor's principal value of largest size. A coupling is the size of eQVzz/h, for the isotope's tabulated quadrupole moment Q (Stone, IAEA, INDC(NDS)-0833, 2021). A site's number counts its element's sites in the structure's order.", "The remaining notes are on the crystal's structure and ground state.", "The gap of a halide in r²SCAN is typically 25 to 35% too narrow, by our tests."], "values": {"sites": {"K": {"Vzz_1e21_V_per_m2": 1.19, "asymmetry": 0.38, "isotope": "39K", "quadrupole_coupling_size_MHz": 1.73, "highest_NQR_line_MHz": 0.885}, "Li": {"Vzz_1e21_V_per_m2": 0.15, "asymmetry": 0.0, "Vzz_axis": "along c", "isotope": "7Li", "quadrupole_coupling_size_MHz": 0.145, "highest_NQR_line_MHz": 0.072}, "Be": {"Vzz_1e21_V_per_m2": 0.32, "asymmetry": 0.44, "isotope": "9Be", "quadrupole_coupling_size_MHz": 0.41, "highest_NQR_line_MHz": 0.211}, "F1": {"Vzz_1e21_V_per_m2": 8.58, "asymmetry": 0.24}, "F2": {"Vzz_1e21_V_per_m2": 5.54, "asymmetry": 0.01}, "F3": {"Vzz_1e21_V_per_m2": 5.85, "asymmetry": 0.17}}}, "structure": {"cell": {"a": 7.905, "c": 5.249}, "sites": [["K", "4e", 0.1624, 0.6624, 0.4893], ["Li", "2a", 0, 0, 0], ["Be", "4e", 0.3626, 0.8626, 0.0446], ["F", "2c", 0, 0.5, 0.8653], ["F", "4e", 0.3593, 0.8593, 0.7556], ["F", "8f", 0.0789, 0.1946, 0.832]], "relaxed_in": "r²SCAN", "starting_structure": "a guess, made by putting other elements into another crystal's structure, and relaxing or resizing it with learned potentials"}, "ground_state": {"method": "r²SCAN", "program": "dft", "energy_above_hull_meV_per_atom": 0, "magnetic_order": "none"}, "run_times": {"this_property": ["r²SCAN single point with electric field gradients (24 atoms, 175 k-points): 33 s on 4 vCPUs (Intel Xeon)."]}}